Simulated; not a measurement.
{"formula": "ScCoIrSn", "space_group": "F-43m", "property": "magnetic ground state among collinear orders", "method": {"name": "r²SCAN", "program": "dft", "known_error": "On metals of V to Ni other than oxides and halides in our tests, it told rightly whether a magnet has a net moment or is an antiferromagnet in 82 of 96, made strong magnets' net moments 14% too large on average, and gave moments to 13 of 22 that have no magnetic order. Its competing phases and elements may have used any of our builds. Put on one zero, their energies agreed within 0.13 meV per atom in nine of ten, but about one magnetic run in fifty ended in another state."}, "notes": ["The moments are spins alone, and a site's is that within a sphere whose radius is about 0.4 of its atom's shortest bond.", "The values with spin–orbit coupling rest on a further run, with no atom moved and the spins started along c. All the others leave it out.", "r²SCAN puts the magnetic metals Cr, Fe and Co too low in energy beside many of their compounds, so one that has been made can seem unstable, most of all where that element is among its competing phases.", "Plain r²SCAN's moments in the antiferromagnetic metals that we tested were about right where the measured ones are large, but 1 to 2 μB too high where those are about 2 μB or less. Plain r²SCAN also gives moments, small or large, to many metals that have no magnetic order."], "caution": "Some of these results are doubtful; see the notes after them.", "structure": {"cell": {"a": 6.356}, "sites": [["Sc", "4a", 0, 0, 0], ["Co", "4c", 0.25, 0.25, 0.25], ["Ir", "4d", 0.75, 0.75, 0.75], ["Sn", "4b", 0.5, 0.5, 0.5]], "relaxed_in": "r²SCAN", "starting_structure": "a calculated one from the Open Quantum Materials Database"}, "values": {"magnetic_order": "antiferromagnetic", "kind_of_order_is_decided_in_this_method": true, "net_moment_μB_per_formula_unit": 0.0, "site_moments_μB": {"Co": [1.56, -1.56], "Ir": [0.09, -0.09]}, "with_spin_orbit": {"sizes_of_spin_moments_μB": {"Co": 1.56}}, "without_it_on_the_same_k_points": {"sizes_of_spin_moments_μB": {"Co": 1.56}}, "list_of_orders": [{"order": "the ground state's order (spins opposed in 2/3 of the Co–Co pairs at 4.49 Å and none at 6.35 Å)", "energy_meV_per_magnetic_atom": -43}, {"order": "parallel spins", "energy_meV_per_magnetic_atom": 0}, {"order": "spins opposed in 2/3 of the Co–Co pairs at 4.49 Å and 1/3 at 6.35 Å", "energy_meV_per_magnetic_atom": 25}, {"order": "spins opposed in half of the Co–Co pairs at 4.49 Å and all at 6.35 Å", "energy_meV_per_magnetic_atom": 179}]}, "ground_state": {"method": "r²SCAN", "program": "dft", "energy_above_hull_meV_per_atom": 42}, "notes_on_the_results": {"notes": ["By their coarse meshes of k-points, the list's energies can be several meV off.", "Spins are opposed in 2/3 of the Co–Co pairs at 4.49 Å and in none at 6.36 Å. The spins form alternating (100) layers, 3.2 Å apart.", "This is the lowest state found from five collinear starts. The list's distances and energies, per Co, are from rougher runs with fewer k-points, on the structure relaxed from parallel spins. With the two compared states relaxed and with the full k-points, this state lies 39 meV per Co below parallel spins. The list leaves out the state without moments, which lies at +534."]}}